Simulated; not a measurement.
{"formula": "SrAu2SnGe", "space_group": "P4/nmm", "property": "Bader charges", "method": {"name": "r²SCAN, with Bader's analysis of the density", "program": "our DFT code", "known_error": "In our tests on over 100 crystals, our DFT code's and VASP's mean charges of an element differed by 0.01 e in the median, and by about 0.3 e at most, in perchlorates, where our DFT code's match a calculation with all the electrons."}, "notes": ["Sites are numbered by element in the order of the structure's list, and are given only where an element's atoms differ by 0.05 e or more.", "A Bader charge is not an oxidation state: in a salt it's usually smaller, and in an alloy it also counts how the atoms share the space.", "Our own script averages the atoms' charges, and gives any maximum of the density on a bond between two like atoms of a non-metal or metalloid to those atoms.", "Electrons between the atoms, as in an electride, count as an atom's unless the density has a maximum there.", "The values leave out spin–orbit coupling."], "values": {"mean_charges_e": {"Sr": 1.45, "Au": -0.9, "Sn": 0.24, "Ge": 0.11}, "charges_of_unlike_sites_e": {"Au1": -0.71, "Au2": -1.1}, "mean_basin_volumes_Å3": {"Sr": 19.4, "Au": 26.6, "Sn": 24.4, "Ge": 19.0}}, "structure": {"origin_choice": 2, "cell": {"a": 4.569, "c": 11.101}, "sites": [["Sr", "2c", 0.25, 0.25, 0.2305], ["Au", "2a", 0.75, 0.25, 0], ["Au", "2c", 0.25, 0.25, 0.6528], ["Sn", "2b", 0.75, 0.25, 0.5], ["Ge", "2c", 0.25, 0.25, 0.8793]], "relaxed_in": "r²SCAN", "starting_structure": "a calculated one from the Open Quantum Materials Database"}, "ground_state": {"method": "r²SCAN", "program": "our DFT code", "energy_above_hull_meV_per_atom": 0, "magnetic_order": "none"}, "run_times": {"this_property": ["Our DFT code, r²SCAN single point with Bader charges (10 atoms, 384 k-points): 37 s on 4 vCPUs (AMD EPYC)."]}}